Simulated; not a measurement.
{"formula": "Mg14MnCu", "space_group": "P-6m2", "property": "orbital make-up of the electronic states", "method": {"name": "r²SCAN, with Löwdin's projections of the states", "program": "our DFT code", "known_error": "In our tests on 61 crystals, our DFT code and VASP agreed within 0.05 eV on a centre and 1 point on a share nine times in ten, but another choice of orbitals often changes a share by 10 to 60% of itself, and typically moves a centre by 0.1 eV, or by 0.3 for an early metal's d and 0.7 for a metal's p."}, "notes": ["Our DFT code projects the states on free atoms' orbitals, made orthogonal by Löwdin's method, and our own script averages over energy, so counts and shares are approximate.", "A shell's centre is the mean energy of the middle 80% of its filled states, over all its element's atoms, and its marks are the means around their 10% and 90% points. Its count includes its share of the bonds, so a formally empty shell has one too.", "Energies are from the Fermi level, and states are counted down to −12 eV. A shell may have gaps between its marks, so its centre is a mean and needn't be a level. Weight in a distant band can pull a mark far out, and the centre too.", "Densities of states are of both spins, and are converged to about 5%, except beside narrow peaks and in dips. Those at the Fermi level are averaged over about 0.1 eV, so beside a steep edge they take in its tail.", "The remaining notes are on the crystal's structure and ground state.", "r²SCAN can give a metal moments that are too large, or that the real one lacks, and can choose the wrong order."], "caution": "Some of these results are doubtful; see the notes after them.", "structure": {"cell": {"a": 6.235, "c": 9.956}, "sites": [["Mg", "2g", 0, 0, 0.2473], ["Mg", "3j", 0.8318, 0.1682, 0], ["Mg", "3k", 0.8348, 0.1652, 0.5], ["Mg", "6n", 0.4943, 0.5057, 0.2543], ["Mn", "1c", "1/3", "2/3", 0], ["Cu", "1d", "1/3", "2/3", 0.5]], "relaxed_in": "r²SCAN", "starting_structure": "a calculated one from the Alexandria database"}, "values": {"filled_shells": {"Mn 3d": {"electrons_per_atom": 5.6, "centre_eV": -3.53, "lower_mark_eV": -4.0, "upper_mark_eV": -1.5}, "Cu 3d": {"electrons_per_atom": 9.9, "centre_eV": -2.81, "lower_mark_eV": -3.2, "upper_mark_eV": -2.3}}, "states_at_the_fermi_level_per_eV_per_atom": 0.37, "mean_states_per_eV_per_atom_in_ranges_from_the_fermi_level": {"−1.5 to 0 eV": 0.39, "−0.3 to 0 eV": 0.35, "0 to 0.3 eV": 0.38, "0 to 1.5 eV": 0.44}, "shares_at_the_fermi_level_percent": {"Mn 3d": 14, "Cu 3d": 1, "the rest": 85}, "states_at_the_fermi_level_per_eV_per_atom_of_its_element": {"Mn 3d": 0.81, "Cu 3d": 0.055}}, "ground_state": {"method": "r²SCAN", "program": "our DFT code", "energy_above_hull_meV_per_atom": 61, "magnetic_order": "ferromagnetic"}, "notes_on_the_results": {"notes": ["Within 1.5 eV of the Fermi level the density of states, per eV and atom and averaged over about 0.1 eV, is highest (0.50) at +1.20 eV. Within 1.5 eV of the Fermi level it is lowest (0.34) at −0.15 eV.", "The rest of the states lies in shells that aren't named, such as most elements' outer s, or in no orbital, as between the atoms. At the Fermi level it is so large that the named shells are a poor description. Most metals' empty p shells aren't projected on, so their neighbours' counts and shares take in part of that weight."]}, "run_times": {"this_property": ["Our DFT code, r²SCAN single point with density of states, 2 runs (16 atoms, 1,008-point k-mesh for the density of states, spin-polarised): 2.1 min (196 k-points) and 3.2 min (600 k-points) on 16 vCPUs (Intel Xeon)."]}}